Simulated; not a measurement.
{"formula": "Sn2SiSe4", "space_group": "P2_1/m", "property": "spin–orbit splittings at the band edges", "method": {"name": "r²SCAN with spin–orbit coupling", "program": "dft", "known_error": "In our tests on 11 semiconductors with no atom heavier than tellurium, r²SCAN's split-off energies were typically 5% under the measured ones (in Carrier and Wei, arXiv:cond-mat/0403409), while its gaps are usually too narrow, and its spin splittings have had only one test against measurement (Sakano et al., arXiv:1205.3005)."}, "notes": ["The bands, and so the gap, were made self-consistent with spin–orbit coupling, with no atom moved.", "The crystal has an inversion, which with time reversal keeps every level twofold, so no band's spins are split.", "Coordinates of k are in the reciprocal axes of the conventional cell."], "caution": "The crystal's structure or ground state is in some doubt; see the notes after the results.", "values": {"r²SCAN_gap_without_the_coupling_eV": 1.08, "r²SCAN_gap_with_the_coupling_eV": 1.05, "valence_top_at": "near k = (0.5, 0.08, 0)", "conduction_bottom_at": "near k = (0.23, 0, −0.25)", "valence_spin_splitting_meV": 0, "valence_spin_splitting_coefficient_α_eV_Å": 0, "conduction_spin_splitting_meV": 0, "conduction_spin_splitting_coefficient_α_eV_Å": 0}, "structure": {"cell": {"a": 6.848, "b": 6.784, "c": 8.562, "beta": 107.53}, "sites": [["Sn", "2e", 0.2137, 0.25, 0.4345], ["Sn", "2e", 0.2822, 0.25, 0.9388], ["Si", "2e", 0.6984, 0.25, 0.2866], ["Se", "2e", 0.8733, 0.25, 0.5577], ["Se", "2e", 0.9237, 0.25, 0.139], ["Se", "4f", 0.4752, 0.5049, 0.2152]], "relaxed_in": "r²SCAN+rVV10", "starting_structure": "a calculated one from the Alexandria database"}, "ground_state": {"method": "r²SCAN+rVV10", "program": "dft", "energy_above_hull_meV_per_atom": 43, "magnetic_order": "none"}, "notes_on_the_results": {"notes": ["Without the coupling, neither edge is a threefold level that lies clear of the other bands, so no split-off energy is given.", "The remaining notes are on the crystal's structure and ground state.", "Another structure of this formula, one built by analogy with a form of Pb₂SiSe₄, in space group P2_1/c, lies 39 meV per atom below the crystal.", "At its size, the gap in r²SCAN+rVV10 is typically 20 to 40% too narrow, by our tests, and can be under half the real one."]}, "run_times": {"this_property": ["r²SCAN single point, 2 runs (14 atoms): 14 s (24 k-points) and 25 s (96 k-points) on 4 vCPUs (AMD EPYC).", "r²SCAN single point with band energies (14 atoms, 24 k-points, bands at 85 k-points): 14 s on 16 vCPUs (AMD EPYC).", "r²SCAN single point with band energies, 2 runs (14 atoms, 24 k-points): 21 s (bands at 29 k-points) and 25 s (bands at 33 k-points) on 4 vCPUs (AMD EPYC).", "r²SCAN+SOC single point with band energies (14 atoms, 24 k-points, with a search for the band edges over many further k-points): 17 s on 16 vCPUs (AMD EPYC).", "Together these used 14 vCPU-minutes."]}}